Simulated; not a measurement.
{"formula": "BaCaMg2Au4", "space_group": "R-3m", "property": "plasma frequency and Fermi velocity", "method": {"name": "r²SCAN", "program": "The DFT code and BoltzTraP2 26.3.1", "known_error": "In our tests on 28 metals, its plasma frequencies missed the measured ones by 13% in the median and were mostly too high, most of all in the magnets Fe and FeSn, at 1.7 and 2.6 times the measured."}, "notes": ["BoltzTraP2 interpolated the bands from 968 irreducible k-points. The sums over the Fermi surface are at 300 K, without spin–orbit coupling. The plasma frequency is Drude's, unscreened. All electrons are taken to have one mean free path λ, which isn't calculated. Correlations that make electrons heavier are left out."], "values": {"plasma_frequency_eV": 4.88, "rms_fermi_velocity_1e5_m_per_s": 6.98, "resistivity_times_mean_free_path_1e-16_ohm_m2": 15.6, "lowest_plasma_frequency_eV": 2.88, "highest_plasma_frequency_eV": 5.62, "resistivity_times_mean_free_path_along_best_axis_1e-16_ohm_m2": 12.2, "resistivity_times_mean_free_path_along_worst_axis_1e-16_ohm_m2": 36.0}, "structure": {"cell": {"a": 4.684, "c": 31.086}, "sites": [["Ba", "3a", 0, 0, 0], ["Ca", "3b", 0, 0, 0.5], ["Mg", "6c", 0, 0, 0.2412], ["Au", "6c", 0, 0, 0.1105], ["Au", "6c", 0, 0, 0.4036]], "relaxed_in": "r²SCAN", "starting_structure": "a calculated one from the Alexandria database"}, "ground_state": {"method": "r²SCAN", "program": "dft", "energy_above_hull_meV_per_atom": 31, "magnetic_order": "none"}, "notes_on_the_results": {"notes": ["The plasma frequency is 5.62 eV in the ab plane and 2.88 along c, with a root mean square of 4.88. On their own k-mesh, these sums have 0.46 states per eV and atom at the Fermi level.", "The resistivity times λ is 12.2 × 10⁻¹⁶ Ω m² in the ab plane and 36.0 along c, with a harmonic mean of 15.6."]}, "run_times": {"this_property": ["r²SCAN single point with band energies (8 atoms, 338 k-points, bands at 50 k-points): 19 s on 4 vCPUs (AMD EPYC).", "r²SCAN single point with band energies, 6 runs (8 atoms, 338 k-points): from 17 s (bands at 132 k-points) to 29 s (bands at 968 k-points) on 16 vCPUs (AMD EPYC), summing to 2.2 min.", "BoltzTraP2, band interpolation and Boltzmann transport, 4 runs (8 atoms, 5 bands): from 6 s (50 irreducible k-points) to 15 s (968 irreducible k-points) on 4 vCPUs (AMD EPYC), summing to 37 s.", "Together these used 39 vCPU-minutes."]}}